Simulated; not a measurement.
{"formula": "RbBa2Nb3O10", "space_group": "P4/mmm", "property": "refractive index and optical absorption", "method": {"name": "r²SCAN by independent particles, moved to HSE06's gap, without excitons, local fields, phonons or spin–orbit coupling", "program": "dft", "known_error": "In our tests on 54 crystals with direct gaps over 1.2 eV, it missed the refractive index measured below the gap by 3% on average, while Abbe numbers were about a quarter too high, and absorption near the edge was often only half the measured."}, "notes": ["The onsets share the error of HSE06's gap. In our tests on 25 oxides of early transition metals to which it gave 2 to 4 eV, HSE06 missed the measured gap, mostly an edge of absorption, by 0.4 eV on average, and was usually too wide.", "The remaining notes are on the crystal's structure and ground state.", "The gap in r²SCAN is typically 20 to 30% too narrow, by our tests."], "structure": {"cell": {"a": 3.965, "c": 15.635}, "sites": [["Rb", "1a", 0, 0, 0], ["Ba", "2g", 0, 0, 0.3548], ["Nb", "1d", 0.5, 0.5, 0.5], ["Nb", "2h", 0.5, 0.5, 0.2058], ["O", "2e", 0, 0.5, 0.5], ["O", "2h", 0.5, 0.5, 0.0937], ["O", "2h", 0.5, 0.5, 0.3742], ["O", "4i", 0, 0.5, 0.2313]], "relaxed_in": "r²SCAN", "starting_structure": "a calculated one, made by putting other elements into a structure from the Materials Project or the Crystallography Open Database and relaxing it with the learned potential PET-OMat"}, "values": {"refractive_index_at_long_wavelengths": 2.06, "electronic_permittivity": 4.25, "refractive_index_at_589_nm": 2.12, "refractive_index_at_589_nm_by_polarisation": {"across c": 2.12, "along c": 2.13}, "birefringence_at_long_wavelengths": 0.023, "birefringence_at_589_nm": 0.012, "abbe_number": 24, "onset_of_direct_absorption_at_1_per_μm_eV": 3.78, "onset_above_band_gap_eV": 0.98, "onset_of_direct_absorption_at_10_per_μm_eV": 4.3, "direct_absorption_at_589_nm_per_μm": 0, "efficiency_of_an_ideal_solar_cell_0.5_μm_thick_by_direct_absorption_percent": 0.2}, "ground_state": {"method": "r²SCAN", "program": "dft", "energy_above_hull_meV_per_atom": 0, "magnetic_order": "none"}, "notes_on_the_results": {"notes": ["Every transition is moved up by 0.90 eV, which makes the least direct gap 3.22 eV, as in HSE06. The band gap in HSE06 is 2.80 eV, and without phonons nothing is absorbed between the two.", "The transition across r²SCAN's least direct gap, at Z, is forbidden or nearly so: its Kane energy 2|p|²/m is under 0.01 eV. The first transition at that point whose mean Kane energy is 1 eV or more lies 0.83 eV higher.", "Direct absorption that is under 1 per μm, but can still matter in a thick piece, begins at the least direct gap of 3.22 eV.", "Some polarisation reaches 1 per μm at 3.75 eV, and at 4.89 eV all of them do, a spread of 1.14 eV. By axis, it is first reached at 3.75 eV across c and 4.89 eV along c. In between, the strongest absorption falls back to 1.6 per μm, at 3.99 eV.", "Up to 10 eV, the mean ε₂, smoothed by 0.1 eV, has peaks of 5.8 at 6.7 eV, 4.1 at 8.6 eV and 5.2 at 9.8 eV.", "Sunlight (AM1.5G) offers 3.1 mA/cm² above the band gap of 2.80 eV, of which a film 500 nm thick on a mirror, with no reflection at its front, absorbs 0.1 by direct transitions. With only the radiative loss of a perfect absorber with that gap, a film's efficiency would be 0.2%. With so indirect a gap a real film also absorbs with a phonon's help, as silicon does, and could be far more efficient."]}, "run_times": {"this_property": ["HSE06 single point with band energies (16 atoms, 36 k-points, bands at 4 k-points): 18 s on 16 vCPUs (Intel Xeon).", "r²SCAN single point with independent-particle optics (16 atoms, 64 k-points, 16-point k-mesh for the optics, 141 bands, k·p interpolation between the k-points): 61 s on 4 vCPUs (Intel Xeon).", "r²SCAN single point with independent-particle optics (16 atoms, 64 k-points, 1 k-point for the optics, 49 empty bands): 19 s on 4 vCPUs (Intel Xeon).", "Together these used 10 vCPU-minutes."]}}